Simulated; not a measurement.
{"series": "Responses to fields and strains: Hf0.5Zr0.5O2 with 2n Gd on cation sites and n anion vacancies, in a cell of 32 formula units, as a (001) film at 0% strain", "what_changes": "the number n", "about": "These values are gathered from the members' own records, and the series may have further members that aren't given here. A pair of members is compared in the methods that have both. The methods disagree on it if two put it in opposite orders, each by more than any stated margin, and it's otherwise too close to tell if one is within that margin. Signs are counted likewise. A percentage is null where the mean size is within the margin. Agreement between methods doesn't show that they're right.", "quantities": [{"quantity": "the polar phase's static permittivity normal to the film", "methods_and_checks": ["DFT, for one domain at 0 K, from structures that the learned potential PET-MAD proposed. Each functional has its own relaxations. Against measurements, the static permittivity of stress-free cells in r²SCAN+rVV10 had errors of −31 to +145% (8 values) in HfO2 and its alloys and −11 to +27% (6 values) in ZrO2 and its alloys."], "members": [{"member": "n = 0 (Hf16Zr16O64)", "r²SCAN+rVV10": 23.8, "r²SCAN": 24.6, "PBEsol": 24.6, "LDA": 23.0}, {"member": "n = 1 (Hf15Zr15Gd2O63)", "r²SCAN+rVV10": 24.9, "r²SCAN": 25.6, "PBEsol": 25.8, "LDA": 24.4}, {"member": "n = 2 (Hf14Zr14Gd4O62)", "r²SCAN+rVV10": 27.2, "r²SCAN": 27.8, "PBEsol": 28.9, "LDA": 27.1}], "agreement": {"margin": 0.3, "all methods": {"on_each_member's_sign": {"agree": 3, "disagree": 0}, "on_each_pair's_order": {"agree": 3, "disagree": 0}}, "r²SCAN against r²SCAN+rVV10": {"on_each_member's_sign": {"agree": 3, "disagree": 0}, "on_each_pair's_order": {"agree": 3, "disagree": 0}, "mean_difference": 0.7, "mean_absolute_difference_as_percent_of_the_mean_size": 2.8, "mean_absolute_difference_in_changes_between_members_as_percent_of_their_mean_size": 5.9}, "PBEsol against r²SCAN+rVV10": {"on_each_member's_sign": {"agree": 3, "disagree": 0}, "on_each_pair's_order": {"agree": 3, "disagree": 0}, "mean_difference": 1.13, "mean_absolute_difference_as_percent_of_the_mean_size": 4.5, "mean_absolute_difference_in_changes_between_members_as_percent_of_their_mean_size": 26.5}, "LDA against r²SCAN+rVV10": {"on_each_member's_sign": {"agree": 3, "disagree": 0}, "on_each_pair's_order": {"agree": 3, "disagree": 0}, "mean_difference": -0.467, "mean_absolute_difference_as_percent_of_the_mean_size": 1.8, "mean_absolute_difference_in_changes_between_members_as_percent_of_their_mean_size": 20.6}}}, {"quantity": "the polar phase's e33, in C/m²", "methods_and_checks": ["DFT, for one domain at 0 K, from structures that the learned potential PET-MAD proposed. Each functional has its own relaxations. Signs are for an axis along the polarisation, as counted from the fluorite structure. This quantity wasn't checked against measurements in HfO2 or ZrO2."], "members": [{"member": "n = 0 (Hf16Zr16O64)", "r²SCAN+rVV10": -1.52, "r²SCAN": -1.38, "PBEsol": -1.44, "LDA": -1.61}, {"member": "n = 1 (Hf15Zr15Gd2O63)", "r²SCAN+rVV10": -1.51, "r²SCAN": -1.33, "PBEsol": -1.39, "LDA": -1.6}, {"member": "n = 2 (Hf14Zr14Gd4O62)", "r²SCAN": -0.71, "PBEsol": -0.76, "LDA": -1.0}]}, {"quantity": "the polar phase's d33 with its plane clamped, in pm/V", "methods_and_checks": ["DFT, for one domain at 0 K, from structures that the learned potential PET-MAD proposed. Each functional has its own relaxations. Signs are for an axis along the polarisation, as counted from the fluorite structure. This quantity wasn't checked against measurements in HfO2 or ZrO2."], "members": [{"member": "n = 0 (Hf16Zr16O64)", "r²SCAN+rVV10": -3.88, "r²SCAN": -3.49, "PBEsol": -3.83, "LDA": -4.16}, {"member": "n = 1 (Hf15Zr15Gd2O63)", "r²SCAN+rVV10": -4.12, "r²SCAN": -3.58, "PBEsol": -3.91, "LDA": -4.35}, {"member": "n = 2 (Hf14Zr14Gd4O62)", "r²SCAN": -1.76, "PBEsol": -1.92, "LDA": -2.53}]}, {"quantity": "the tetragonal phase's static permittivity normal to the film, with its fourfold axis in the film's plane", "methods_and_checks": ["DFT, for one domain at 0 K, from structures that the learned potential PET-MAD proposed. Each functional has its own relaxations. Against measurements, the static permittivity of stress-free cells in r²SCAN+rVV10 had errors of −31 to +145% (8 values) in HfO2 and its alloys and −11 to +27% (6 values) in ZrO2 and its alloys."], "members": [{"member": "n = 0 (Hf16Zr16O64)", "r²SCAN+rVV10": 91.2, "r²SCAN": 117.8, "PBEsol": 100.1, "LDA": 71.7}, {"member": "n = 1 (Hf15Zr15Gd2O63)", "note": "In r²SCAN+rVV10, r²SCAN and PBEsol the tetragonal cell has distorted with the cell's own period, and only 57 to 76% of the Hf and Zr that could have eight bonds keep them. That can halve its permittivity.", "r²SCAN+rVV10": 44.6, "r²SCAN": 40.6, "PBEsol": 41.8, "LDA": 47.3}, {"member": "n = 2 (Hf14Zr14Gd4O62)", "note": "In every method the tetragonal cell has distorted with the cell's own period, and only 48 to 52% of the Hf and Zr that could have eight bonds keep them. That can halve its permittivity.", "r²SCAN+rVV10": 30.9, "r²SCAN": 32.2, "PBEsol": 32.1, "LDA": 28.5}], "agreement": {"margin": 0.7, "all methods": {"on_each_member's_sign": {"agree": 3, "disagree": 0}, "on_each_pair's_order": {"agree": 3, "disagree": 0}}, "r²SCAN against r²SCAN+rVV10": {"on_each_member's_sign": {"agree": 3, "disagree": 0}, "on_each_pair's_order": {"agree": 3, "disagree": 0}, "mean_difference": 7.97, "mean_absolute_difference_as_percent_of_the_mean_size": 19.1, "mean_absolute_difference_in_changes_between_members_as_percent_of_their_mean_size": 50.7}, "PBEsol against r²SCAN+rVV10": {"on_each_member's_sign": {"agree": 3, "disagree": 0}, "on_each_pair's_order": {"agree": 3, "disagree": 0}, "mean_difference": 2.43, "mean_absolute_difference_as_percent_of_the_mean_size": 7.7, "mean_absolute_difference_in_changes_between_members_as_percent_of_their_mean_size": 19.4}, "LDA against r²SCAN+rVV10": {"on_each_member's_sign": {"agree": 3, "disagree": 0}, "on_each_pair's_order": {"agree": 3, "disagree": 0}, "mean_difference": -6.4, "mean_absolute_difference_as_percent_of_the_mean_size": 14.8, "mean_absolute_difference_in_changes_between_members_as_percent_of_their_mean_size": 36.8}}}, {"quantity": "the monoclinic phase's static permittivity normal to the film, with its long axis (when stress-free) along the film's normal and its twofold axis in the film's plane", "methods_and_checks": ["DFT, for one domain at 0 K, from structures that the learned potential PET-MAD proposed. Each functional has its own relaxations. Against measurements, the static permittivity of stress-free cells in r²SCAN+rVV10 had errors of −31 to +145% (8 values) in HfO2 and its alloys and −11 to +27% (6 values) in ZrO2 and its alloys."], "members": [{"member": "n = 0 (Hf16Zr16O64)", "r²SCAN+rVV10": 15.4, "r²SCAN": 15.8, "PBEsol": 16.1, "LDA": 15.2}, {"member": "n = 1 (Hf15Zr15Gd2O63)", "r²SCAN+rVV10": 15.6, "r²SCAN": 16.0, "PBEsol": 16.3, "LDA": 15.4}, {"member": "n = 2 (Hf14Zr14Gd4O62)", "r²SCAN+rVV10": 15.9, "r²SCAN": 16.3, "PBEsol": 16.6, "LDA": 15.7}], "agreement": {"margin": 0.2, "all methods": {"on_each_member's_sign": {"agree": 3, "disagree": 0}, "on_each_pair's_order": {"agree": 2, "disagree": 0, "too_close_to_tell": 1}}, "r²SCAN against r²SCAN+rVV10": {"on_each_member's_sign": {"agree": 3, "disagree": 0}, "on_each_pair's_order": {"agree": 2, "disagree": 0, "too_close_to_tell": 1}, "mean_difference": 0.4, "mean_absolute_difference_as_percent_of_the_mean_size": 2.6, "mean_absolute_difference_in_changes_between_members_as_percent_of_their_mean_size": 0.0}, "PBEsol against r²SCAN+rVV10": {"on_each_member's_sign": {"agree": 3, "disagree": 0}, "on_each_pair's_order": {"agree": 2, "disagree": 0, "too_close_to_tell": 1}, "mean_difference": 0.7, "mean_absolute_difference_as_percent_of_the_mean_size": 4.5, "mean_absolute_difference_in_changes_between_members_as_percent_of_their_mean_size": 0.0}, "LDA against r²SCAN+rVV10": {"on_each_member's_sign": {"agree": 3, "disagree": 0}, "on_each_pair's_order": {"agree": 2, "disagree": 0, "too_close_to_tell": 1}, "mean_difference": -0.2, "mean_absolute_difference_as_percent_of_the_mean_size": 1.3, "mean_absolute_difference_in_changes_between_members_as_percent_of_their_mean_size": 0.0}}}]}